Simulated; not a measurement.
{"title": "Diffusion of Ga through RuTi, by Ti vacancies", "series": ["Ga in intermetallic compounds, on a host atom's site", "Guests in RuTi, on the Ti site"], "method": "Plane-wave PAW DFT in our DFT code, in a neutral periodic cell of the ideal crystal, of fixed size, at 0 K, with no zero-point energy or spin–orbit coupling. The learned potential PET-OMat-S 1.0 proposed starting structures, and gives none of the values. r²SCAN relaxed them with quicker settings: a 2×2×2 k-mesh, a smearing of 0.2 eV, coarser grids, larger cores for a host's late metals, and plane waves that fade out around 390 eV. r²SCAN's energies are single points at those structures, on a 5×5×5 mesh (interpolated from a coarser one) with that cutoff at 450 eV and a search for lower electronic and magnetic states, and are extrapolated from a smearing of 0.1 eV to none. PBEsol, RPBE and optB86b-vdW gave single points on the coarse mesh, with spin only where r²SCAN has moments and with those structures stretched to each one's own lattice, and take r²SCAN's correction for the mesh.", "search": "The potential found 8 forms and tried 42 paths between them. r²SCAN then made 8 relaxations, screened the saddles that could matter by single points, and made 2 climbing-image elastic bands, from bent starts. No saddle's vibrations were calculated. The search allows one vacancy, within 5.6 Å of the guest, and at most one host atom on a wrong site, so it leaves out clusters of vacancies. This is diffusion through the perfect lattice, while in a real film grain boundaries are often much faster.", "definitions": "The migration barrier is the highest saddle of the lowest path found on which the guest can travel without end, over the defect's lowest form. The pair has to travel as a whole, so the vacancy must also get round the guest, or leave it and come back. A binding energy is positive where the two attract. The activation energies are the highest saddle over the lone guest on its site, with and without the cost of making the vacancy, and hold at low temperature while few guests are paired. But where a vacancy costs less than the binding energy, most guests on these sites are paired in equilibrium, so the one with equilibrium vacancies counts from the pair, and equals the migration barrier. Clusters aren't allowed for. A guest that prefers another sort of site has to pay that difference too. A removed host atom goes to a reservoir at either of two limits. Each is where the host meets that pure element (hexagonal close-packed Ru; hexagonal close-packed Ti) or, if that comes first, where the other element's vacancies cost nothing. Each method has its own limits, which are named as in r²SCAN. These are outer bounds, which ignore antisites, the host's other compounds and any that the guest would form. A relaxation volume is by how much the defect would swell a free crystal, and directions are on the conventional cell's three axes.", "known_errors": "Against measurements, the main method's activation energies with equilibrium vacancies, taken at a pure element's chemical potential or midway between the two and not at these records' narrower limits, were 51% off on average (2.25 eV, and at worst 101% too high, for Mo in MoSi₂) for 10 cases in TiC, ZrC, NbC, NiAl, MoSi₂, TiSi₂, CoSi₂ and TiN, and 9 were too high. That misses our mark for the values. The other functionals erred alike. The cell's size and the search's limits explain a part. The rest, which wasn't tested, is probably that real samples are off stoichiometry, and diffuse by clusters of defects or along boundaries. So diffusion in a real film may be many decades faster. The barrier wasn't checked apart from the other terms. In tests, a final mesh 1.6 times as dense moved 9 barriers by 0.01 eV on average (0.4% of their size, and 0.03 eV at most), and 21 vacancies' formation energies by 0.03 eV on average (1.4% of their size, and 0.13 eV at most). Cells of twice the size moved 14 barriers by 0.09 eV on average (3.0% of their size, and 0.39 eV at most), and 12 vacancies' formation energies by 0.07 eV on average (2.3% of their size, and 0.29 eV at most). VASP in our DFT code's place moved 7 barriers by 0.01 eV on average (0.3% of their size, and 0.02 eV at most), and 4 vacancies' formation energies by 0.01 eV on average (0.3% of their size, and 0.02 eV at most). The search can miss a lower path or form. Of 53 routes that a test searched again, twice as hard and with other potentials, 4 ended with a saddle or a resting form over 0.1 eV lower, and 2 with one that much higher, by up to 23% of the barrier. Binding energies are less sure in proportion. The denser mesh moved 7 of them by 0.03 eV on average (9% of their size, and 0.06 eV at most), and the larger cells moved 10 by 0.04 eV (10%, and 0.14 eV at most).", "doubts": ["Some of these results are doubtful; see the notes after them."], "host": {"name": "RuTi", "structure": "CsCl type", "space_group": "Pm-3m (221)", "r²SCAN lattice constants, Å": [3.066, 3.066, 3.066], "r²SCAN bulk modulus, GPa": 229, "supercell": "108 sites, at least 13.01 Å from their images", "formation energy, eV per atom": {"r²SCAN": -0.85, "PBEsol": -0.75, "RPBE": -0.74, "optB86b-vdW": -0.76}, "r²SCAN mean Bader charges, e": {"Ru": -1.45, "Ti": 1.45}, "r²SCAN chemical potentials, in eV from the pure elements'": {"Ru-rich": {"Ru": 0.0, "Ti": -1.7}, "Ti-rich": {"Ru": -1.7, "Ti": 0.0}}}, "values": {"migration barrier, eV": {"r²SCAN": 2.68, "PBEsol": 2.69, "RPBE": 2.47, "optB86b-vdW": 2.62}, "vacancy's formation energy, eV": {"against pure Ti": {"r²SCAN": 3.86, "PBEsol": 3.66, "RPBE": 3.38, "optB86b-vdW": 3.44}, "Ru-rich": {"r²SCAN": 2.16, "PBEsol": 2.15, "RPBE": 1.9, "optB86b-vdW": 1.91}, "Ti-rich": {"r²SCAN": 3.86, "PBEsol": 3.66, "RPBE": 3.38, "optB86b-vdW": 3.44}}, "activation energy with equilibrium vacancies, eV": {"Ru-rich": {"r²SCAN": 4.98, "PBEsol": 5.05, "RPBE": 4.53, "optB86b-vdW": 4.72}, "Ti-rich": {"r²SCAN": 6.68, "PBEsol": 6.56, "RPBE": 6.01, "optB86b-vdW": 6.25}}, "binding energy of the lowest pair, eV": {"r²SCAN": -0.14, "PBEsol": -0.21, "RPBE": -0.15, "optB86b-vdW": -0.2}, "activation energy at a fixed concentration of vacancies, eV": {"r²SCAN": 2.82, "PBEsol": 2.9, "RPBE": 2.63, "optB86b-vdW": 2.81}, "r²SCAN binding energy of a pair 5.31 Å apart, eV": -0.18, "the path's highest hop that moves the guest": {"in which": "the guest moves 2.97 Å", "its top over the lowest pair, eV": {"r²SCAN": 1.97, "PBEsol": 2.02, "RPBE": 1.78, "optB86b-vdW": 1.91}}, "directions": "That barrier is for travel in all three dimensions.", "agreement": "r²SCAN, PBEsol, RPBE and optB86b-vdW put the migration barrier from 2.47 to 2.69 eV, a spread of 8% of r²SCAN's value."}, "rates": {"about": "Each is log₁₀ of a rate in s⁻¹, as ν exp(−E/kT) with that functional's energy. ν is 5.7 THz, the frequency in a sine-shaped well of the limiting hop's r²SCAN height, length and mass. That leaves out the entropy and the number of equivalent hops, which can add two or more decades, and an error of 0.1 eV is 0.75 decades at 400 °C.", "one pair's passages over the highest saddle": {"100 °C": {"r²SCAN": -23.5, "PBEsol": -23.6, "RPBE": -20.6, "optB86b-vdW": -22.6}, "400 °C": {"r²SCAN": -7.3, "PBEsol": -7.4, "RPBE": -5.7, "optB86b-vdW": -6.8}, "800 °C": {"r²SCAN": 0.2, "PBEsol": 0.1, "RPBE": 1.2, "optB86b-vdW": 0.5}}}, "the lowest form, in r²SCAN": {"form": "The guest is on a site of Ti, 0.01 Å from its centre. Empty site: Ti (4.3 Å from the guest).", "guest's nearest atoms' distances, Å": {"Ru": [2.67, 2.67, 2.68, 2.68, 2.68, 2.68, 2.68, 2.68], "Ti": [3.0, 3.0, 3.01, 3.01, 3.02, 3.02]}, "guest's Bader charge, e": 0.25, "guest's Bader volume, Å³": 12.5, "guest's moment, μB": 0.0, "relaxation volume, Å³": -8.2, "atoms around the guest (x y z from it, Å)": "Ru 1.52 -1.56 1.53; Ru 1.52 1.57 1.53; Ru 1.54 1.54 -1.55; Ru 1.54 -1.54 -1.55; Ru -1.55 -1.54 1.54; Ru -1.55 1.54 1.54; Ru -1.55 1.54 -1.55; Ru -1.55 -1.54 -1.55; Ti 0.01 -3.00 0.01; Ti 0.01 3.00 0.01; Ti 3.01 0.00 0.09; Ti 0.09 0.00 3.01; Ti -3.02 0.00 0.00; Ti -0.01 0.00 -3.02"}, "the highest saddle, in r²SCAN": {"on a hop in which": "an atom of Ti moves 2.87 Å", "that atom's nearest atoms' distances, Å": {"Ru": [2.35, 2.35, 2.37, 2.37]}, "guest's nearest atoms' distances, Å": {"Ru": [2.65, 2.65, 2.67, 2.67, 2.69, 2.69, 2.7, 2.7], "Ti": [2.98, 3.03, 3.04, 3.04, 3.04, 3.39]}, "guest's Bader charge, e": 0.25, "guest's Bader volume, Å³": 12.8, "guest's moment, μB": 0.0, "relaxation volume, Å³": -2.6, "atoms around the guest (x y z from it, Å)": "Ru -1.56 -1.51 1.53; Ru 1.56 -1.51 1.53; Ru -1.68 -1.38 -1.54; Ru 1.68 -1.38 -1.54; Ru -1.54 1.58 1.54; Ru 1.54 1.58 1.54; Ru -1.54 1.58 -1.55; Ru 1.54 1.58 -1.55; Ti 0.00 0.00 2.98; Ti 0.00 -0.04 -3.03; Ti 0.00 3.04 -0.01; Ti -3.04 0.04 0.02; Ti 3.04 0.04 0.02; Ti 0.00 -3.03 -1.53"}, "path": {"about": "Energies here are r²SCAN's with the quicker settings, over form A, which is the lowest with the final ones. These hops can be repeated without end, and each round advances the guest by 2.17 Å along [1 0 -1] on average.", "forms": {"A": {"energy, eV": 0.0, "form": "The guest is on a site of Ti, 0.01 Å from its centre. Empty site: Ti (4.3 Å from the guest)."}, "B": {"energy, eV": 0.05, "form": "The guest is on a site of Ti, 0.05 Å from its centre. Empty site: Ti (3.0 Å from the guest)."}}, "hops": [{"from": "A", "to": "B", "in which": "an atom of Ti moves 2.87 Å", "top, eV": 2.69}, {"from": "B", "to": "B", "in which": "the guest moves 2.97 Å", "top, eV": 1.95}, {"from": "B", "to": "A", "in which": "an atom of Ti moves 2.87 Å", "top, eV": 2.69}]}, "notes_on_the_results": {"doubts": ["A host atom's hop limits the path, and atoms can take wrong sites well under its top. Cycles with two host atoms on wrong sites weren't tried, so the barrier is an upper bound."]}, "run_times": ["r²SCAN relaxation of the perfect supercell, in our DFT code (108 atoms): 68 s on 16 vCPUs (AMD EPYC).", "r²SCAN single points at the full cutoff, on the fine mesh with a search for lower electronic states, and on the coarse mesh, in our DFT code, 2 runs (107 to 108 atoms): 961 to 984 s each on 16 vCPUs (AMD EPYC).", "single points in PBEsol, RPBE, optB86b-vdW, in our DFT code, 2 runs (107 to 108 atoms): 192 to 217 s each on 8 vCPUs (AMD EPYC).", "relaxations of a reference crystal or molecule in each functional, in our DFT code, 8 runs (2 to 8 atoms): 6 to 183 s each on 8 vCPUs (AMD EPYC).", "a search for forms and paths with the learned potential PET-OMat-S 1.0, which only proposes structures (107 atoms): 475 s on 8 vCPUs (AMD EPYC).", "a stretch of the search for the lowest path, which is many r²SCAN relaxations and elastic bands, in our DFT code (107 atoms): 58 s on one H100.", "r²SCAN single points at the full cutoff, on the fine mesh with a search for lower electronic states, and on the coarse mesh, in our DFT code, 5 runs (107 to 108 atoms): 39 to 43 s each on one H100.", "single points in PBEsol, RPBE, optB86b-vdW, in our DFT code, 2 runs (107 to 108 atoms): 14 to 31 s each on one H100.", "a search for single sites' forms with the learned potential PET-OMat-S 1.0, which only proposes structures, 2 runs (107 to 108 atoms): 46 to 243 s each on 4 vCPUs (AMD EPYC, Intel Xeon).", "r²SCAN relaxations of one site, in our DFT code, 2 runs (107 to 108 atoms): 99 to 157 s each on 8 vCPUs (AMD EPYC, AMD EPYC 9755)."]}